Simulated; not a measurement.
{"formula": "La3Zn3Ge2SbO14", "space_group": "P321", "property": "infrared spectrum", "method": {"name": "r²SCAN, from the harmonic vibrations at Γ and the Born charges", "program": "dft", "known_error": "In our tests of r²SCAN on 200 measured infrared and Raman lines of 41 crystals, half of the frequencies were within 1.6% and nine in ten within 7%, soft ones worst, but no intensity was compared with a measurement."}, "notes": ["By symmetry, the optical modes are 10A1, seen in Raman spectra alone; 12A2, seen in infrared spectra alone; and 22E, seen in both Raman and infrared spectra.", "Only a few kinds of bond are examined in naming a mode's motion, so it may also stretch others.", "The lines are at their harmonic, transverse frequencies, and a negative one is imaginary. Stability away from Γ wasn't calculated. Intensities are areas, averaged over directions and for a mole of the formula as it's written. A relative one has the largest as 100, and is null where symmetry forbids the line. Brackets give the direction of the field that is absorbed. Only the main shares of the kinetic energy are given.", "The values leave out spin–orbit coupling.", "The remaining notes are on the crystal's structure and ground state.", "The gap in r²SCAN is typically 20 to 30% too narrow, by our tests."], "caution": "Some of these results are doubtful; see the notes after them.", "values": {"infrared_active_lines": 34, "strongest_line_cm-1": null, "as_calculated_for_the_unstable_structure": {"strongest_line_cm-1": 433, "its_intensity_km_per_mol": 2701, "total_intensity_km_per_mol": 14781, "highest_polar_longitudinal_frequency_cm-1": 794, "lines": [{"frequency_cm-1": -57, "symmetry": "A2 (∥ c)", "relative_intensity": 9, "raman_active": false, "kinetic_energy": "O 72%, La 24%"}, {"frequency_cm-1": 84, "symmetry": "E (⊥ c)", "relative_intensity": 7, "raman_active": true, "kinetic_energy": "La 58%, Zn 22%"}, {"frequency_cm-1": 89, "symmetry": "A2 (∥ c)", "relative_intensity": 1, "raman_active": false, "kinetic_energy": "O 32%, Sb 28%, Zn 24%"}, {"frequency_cm-1": 90, "symmetry": "E (⊥ c)", "relative_intensity": 4, "raman_active": true, "kinetic_energy": "La 61%, Zn 18%"}, {"frequency_cm-1": 105, "symmetry": "E (⊥ c)", "relative_intensity": 0, "raman_active": true, "kinetic_energy": "La 38%, Zn 18%, O 18%"}, {"frequency_cm-1": 112, "symmetry": "E (⊥ c)", "relative_intensity": 2, "raman_active": true, "kinetic_energy": "Zn 33%, La 26%, Ge 22%"}, {"frequency_cm-1": 115, "symmetry": "A1", "relative_intensity": null, "raman_active": true, "kinetic_energy": "La 72%, Zn 17%"}, {"frequency_cm-1": 120, "symmetry": "A2 (∥ c)", "relative_intensity": 1, "raman_active": false, "kinetic_energy": "La 58%, Zn 31%"}, {"frequency_cm-1": 149, "symmetry": "A1", "relative_intensity": null, "raman_active": true, "kinetic_energy": "O 57%, Ge 32%"}, {"frequency_cm-1": 151, "symmetry": "E (⊥ c)", "relative_intensity": 24, "raman_active": true, "kinetic_energy": "O 51%, Zn 21%"}, {"frequency_cm-1": 152, "symmetry": "A2 (∥ c)", "relative_intensity": 5, "raman_active": false, "kinetic_energy": "Zn 44%, O 31%"}, {"frequency_cm-1": 171, "symmetry": "E (⊥ c)", "relative_intensity": 35, "raman_active": true, "kinetic_energy": "O 39%, Ge 29%, La 23%"}, {"frequency_cm-1": 182, "symmetry": "E (⊥ c)", "relative_intensity": 0, "raman_active": true, "kinetic_energy": "O 38%, La 21%, Zn 19%"}, {"frequency_cm-1": 188, "symmetry": "A1", "relative_intensity": null, "raman_active": true, "kinetic_energy": "Zn 55%, O 23%, La 21%"}, {"frequency_cm-1": 190, "symmetry": "A2 (∥ c)", "relative_intensity": 1, "raman_active": false, "kinetic_energy": "O 36%, La 26%, Zn 25%"}, {"frequency_cm-1": 214, "symmetry": "E (⊥ c)", "relative_intensity": 13, "raman_active": true, "kinetic_energy": "Zn 68%, O 23%"}, {"frequency_cm-1": 219, "symmetry": "A1", "relative_intensity": null, "raman_active": true, "kinetic_energy": "O 70%, Ge 26%"}, {"frequency_cm-1": 220, "symmetry": "E (⊥ c)", "relative_intensity": 9, "raman_active": true, "kinetic_energy": "O 70%, Zn 23%"}, {"frequency_cm-1": 248, "symmetry": "E (⊥ c)", "relative_intensity": 4, "raman_active": true, "kinetic_energy": "O 66%, Zn 21%"}, {"frequency_cm-1": 257, "symmetry": "A2 (∥ c)", "relative_intensity": 4, "raman_active": false, "kinetic_energy": "O 38%, La 29%, Ge 18%"}, {"frequency_cm-1": 269, "symmetry": "A1", "relative_intensity": null, "raman_active": true, "kinetic_energy": "O 81%"}, {"frequency_cm-1": 273, "symmetry": "E (⊥ c)", "relative_intensity": 1, "raman_active": true, "kinetic_energy": "O 93%"}, {"frequency_cm-1": 292, "symmetry": "E (⊥ c)", "relative_intensity": 14, "raman_active": true, "kinetic_energy": "O 62%, Sb 23%"}, {"frequency_cm-1": 320, "symmetry": "A2 (∥ c)", "relative_intensity": 10, "raman_active": false, "kinetic_energy": "Sb 40%, Zn 29%, O 26%"}, {"frequency_cm-1": 325, "symmetry": "E (⊥ c)", "relative_intensity": 23, "raman_active": true, "kinetic_energy": "O 71%, Ge 20%"}, {"frequency_cm-1": 353, "symmetry": "E (⊥ c)", "relative_intensity": 6, "raman_active": true, "kinetic_energy": "O 83%"}, {"frequency_cm-1": 408, "symmetry": "E (⊥ c)", "relative_intensity": 4, "raman_active": true, "kinetic_energy": "O 90%"}, {"frequency_cm-1": 433, "symmetry": "E (⊥ c)", "relative_intensity": 100, "raman_active": true, "kinetic_energy": "O 89%"}, {"frequency_cm-1": 446, "symmetry": "A2 (∥ c)", "relative_intensity": 55, "raman_active": false, "kinetic_energy": "O 79%, Ge 16%"}, {"frequency_cm-1": 455, "symmetry": "E (⊥ c)", "relative_intensity": 3, "raman_active": true, "kinetic_energy": "O 97%"}, {"frequency_cm-1": 470, "symmetry": "A1", "relative_intensity": null, "raman_active": true, "kinetic_energy": "O 84%"}, {"frequency_cm-1": 507, "symmetry": "A2 (∥ c)", "relative_intensity": 22, "raman_active": false, "kinetic_energy": "O 92%"}, {"frequency_cm-1": 548, "symmetry": "E (⊥ c)", "relative_intensity": 7, "raman_active": true, "kinetic_energy": "O 95%"}, {"frequency_cm-1": 572, "symmetry": "E (⊥ c)", "relative_intensity": 53, "raman_active": true, "kinetic_energy": "O 88%"}, {"frequency_cm-1": 580, "symmetry": "A2 (∥ c)", "relative_intensity": 40, "raman_active": false, "kinetic_energy": "O 88%"}, {"frequency_cm-1": 597, "symmetry": "A1", "relative_intensity": null, "raman_active": true, "kinetic_energy": "O 98%"}, {"frequency_cm-1": 656, "symmetry": "E (⊥ c)", "relative_intensity": 1, "raman_active": true, "kinetic_energy": "O 93%"}, {"frequency_cm-1": 670, "symmetry": "A1", "relative_intensity": null, "raman_active": true, "kinetic_energy": "O 99%"}, {"frequency_cm-1": 716, "symmetry": "E (⊥ c)", "relative_intensity": 43, "raman_active": true, "kinetic_energy": "O 85%", "motion": "stretches Ge–O"}, {"frequency_cm-1": 720, "symmetry": "A2 (∥ c)", "relative_intensity": 29, "raman_active": false, "kinetic_energy": "O 86%", "motion": "stretches Ge–O"}, {"frequency_cm-1": 726, "symmetry": "A1", "relative_intensity": null, "raman_active": true, "kinetic_energy": "O 89%", "motion": "stretches Ge–O"}, {"frequency_cm-1": 749, "symmetry": "E (⊥ c)", "relative_intensity": 9, "raman_active": true, "kinetic_energy": "O 85%", "motion": "stretches Ge–O"}, {"frequency_cm-1": 779, "symmetry": "A2 (∥ c)", "relative_intensity": 6, "raman_active": false, "kinetic_energy": "O 93%", "motion": "stretches Ge–O"}, {"frequency_cm-1": 782, "symmetry": "A1", "relative_intensity": null, "raman_active": true, "kinetic_energy": "O 93%", "motion": "stretches Ge–O"}]}}, "structure": {"cell": {"a": 8.328, "c": 5.238}, "sites": [["La", "3e", 0.4213, 0, 0], ["Zn", "3f", 0.7633, 0, 0.5], ["Ge", "2d", "1/3", "2/3", 0.5502], ["Sb", "1a", 0, 0, 0], ["O", "2d", "1/3", "2/3", 0.2169], ["O", "6g", 0.0837, 0.2238, 0.2192], ["O", "6g", 0.1516, 0.6811, 0.6994]], "relaxed_in": "r²SCAN", "starting_structure": "a measured one from the Crystallography Open Database"}, "ground_state": {"method": "r²SCAN", "program": "dft", "energy_above_hull_meV_per_atom": 3, "magnetic_order": "none"}, "notes_on_the_results": {"notes": ["No line or strength counts as a value, since the structure is unstable.", "The Born charges, as means over directions and each element's atoms, are 4.08 for La, 2.22 for Zn, 3.05 for Ge, 4.43 for Sb and −2.10 for O. A line's dipole needn't follow from the mean Born charges, since their principal values run from −2.68 to −1.43 for O.", "An imaginary frequency means that in r²SCAN the crystal would distort along that vibration. Moving the atoms along the vibration at 57i cm⁻¹ would lower the space group to P3.", "The remaining notes are on the crystal's structure and ground state.", "The crystal's relaxation began in space group C2 with 23 atoms in the primitive cell, and ended within 0.03 Å of the higher symmetry of space group P321."]}, "run_times": {"this_property": ["r²SCAN DFPT Γ-point phonons, permittivity and Born charges with their ground state (23 atoms, 32 k-points, further k-points of its own for the field's response): 85 s on 16 vCPUs (AMD EPYC)."]}}